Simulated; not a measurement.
{"formula": "Ag5IO6", "space_group": "R-3c", "property": "relaxed structure and ground state", "method": {"name": "PBE0", "program": "dft", "in_general": "The crystal is relaxed with density functional theory in a plane-wave PAW code, using PBE0, a hybrid functional with a quarter of exact exchange, with spin. DFT starts from a learned potential's guess (PET-MAD or PET-OMat) where that lies near the starting structure, and from the starting structure too where the guess goes far. A few collinear magnetic orders are tried wherever a moment survives, and the relaxation keeps the starting symmetry unless such an order lowers it. All this is at 0 K, for perfectly ordered crystals, without zero-point energy, spin–orbit coupling, a Hubbard U or long-range dispersion forces. Here r²SCAN relaxes each crystal first and searches its magnetic orders. PBE0 then relaxes it again on a coarser k-mesh, and its energy is corrected to the usual mesh by the change that r²SCAN shows between the two. In HSE06, where we tested it, that leaves an error of about 2 meV per atom in an insulator, and up to 20 in a metal. Where both functionals give a crystal no moments and a gap of over 0.15 eV, and r²SCAN shows that the coarser mesh displaces its structure, that is corrected in the same way.", "caveats": ["Here k is in the reciprocal axes of the conventional cell. PBE0 is meant for wide gaps. In our tests, those that it put under 5 eV were 0.5 eV too wide on average, though ZnO's and AgCl's were a little too narrow."]}, "values": {"volume_Å3_per_atom": 13.87, "density_g_per_cm3": 7.6, "formation_energy_eV_per_atom": -0.152, "band_gap_eV": 1.82, "least_direct_gap_eV": 1.9, "magnetic_order": "none"}, "structure": {"cell": {"a": 5.964, "c": 32.429}, "sites": [["Ag", "12c", 0, 0, 0.1533], ["Ag", "18e", 0.3029, 0, 0.25], ["I", "6b", 0, 0, 0], ["O", "36f", 0.0446, 0.2787, 0.4665]], "relaxed_in": "PBE0", "starting_structure": "a measured one from the Crystallography Open Database", "before_relaxation": {"space_group": "R-3c", "cell": {"a": 5.937, "c": 32.147}, "sites": [["Ag", "12c", 0, 0, 0.1555], ["Ag", "18e", 0.3046, 0, 0.25], ["I", "6b", 0, 0, 0], ["O", "36f", 0.033, 0.2779, 0.4659]]}}, "measured": ["Measured at an unlisted temperature: a = 5.937 Å and c = 32.147 Å (Kovalevskiy and Jansen, Zeitschrift für anorganische und allgemeine Chemie, 2006; COD 1509923). The relaxed volume is 1.8% larger. In the measured cell, the relaxed fractional coordinates put every atom within 0.08 Å of its measured place."], "notes_on_the_results": {"notes": ["Relaxed Ag₅IO₆: space group R-3c, 24 atoms in the primitive cell, 13.87 Å³ per atom, 7.60 g/cm³", "Neighbours: Ag1 has 6 O (3 at 2.52 and 3 at 2.58 Å) and 3 Ag at 3.08 Å. Ag2 has 6 O (2 at 2.23, 2 at 2.73 and 2 at 2.86 Å, the nearest two 162° apart) and 4 Ag (2 at 3.08 and 2 at 3.13 Å). I has 6 O at 1.89 Å [IO₆ octahedron]. O has 1 I at 1.89 Å and 5 Ag (1 at 2.23 and 4 at 2.52 to 2.86 Å).", "DFT ends in this structure both from the starting structure and from a learned potential's guess. Those two relaxations were in r²SCAN, from whose result PBE0 went on.", "Formation energy: −0.152 eV per atom, from fcc Ag (space group Fm-3m), solid I₂ (space group Cmce) and O₂ molecules.", "Magnetism: no moments. No lower state with moments came from a search in r²SCAN, or from a start with high spins in PBE0.", "r²SCAN had relaxed the crystal to 13.63 Å³ per atom.", "Band gap (PBE0): 1.82 eV, indirect, from the zone-boundary point k = (0, 0.5, 1) to Γ. The least direct gap is 1.90 eV, at Γ. On this structure r²SCAN's gap is 0.30 eV, and its least direct gap is 0.35 eV. Here k is in the reciprocal axes of the conventional cell. PBE0 is meant for wide gaps. In our tests, those that it put under 5 eV were 0.5 eV too wide on average, though ZnO's and AgCl's were a little too narrow."]}, "run_times": {"this_calculation": ["r²SCAN single point, 5 runs (24 atoms): from 6 s (49 k-points, light settings) to 33 s (32 k-points, spin-polarised) on 4 vCPUs, summing to 88 s.", "r²SCAN single point, 5 runs (24 atoms): from 7 s (196 k-points) to 25 s (200 k-points) on 16 vCPUs, summing to 77 s.", "r²SCAN relaxation, 2 runs (24 atoms): 7 s (32 k-points, 5 steps) and 8 s (64 k-points, 6 steps) on 16 vCPUs (AMD EPYC).", "PBE0 single point, 2 runs (24 atoms): 23 s (49 k-points) and 28 s (32 k-points) on 16 vCPUs (AMD EPYC).", "PBE0 single point (24 atoms, 32 k-points, spin-polarised): 40 s on 32 vCPUs (AMD EPYC).", "PBE0 single point (24 atoms, 32 k-points): 58 s on 16 vCPUs (AMD EPYC).", "PBE0 single point (24 atoms, 32 k-points, spin-polarised): 93 s on 32 vCPUs (AMD EPYC).", "PBEsol+U single point (24 atoms, 16 k-points, spin-polarised): 6 s on 4 vCPUs (AMD EPYC).", "PBE0 relaxation (24 atoms, 32 k-points, 6 steps): 94 s on 16 vCPUs (AMD EPYC).", "r²SCAN single point with band energies, 2 runs (24 atoms, 81 k-points): 6 s (bands at 22 k-points) and 7 s (bands at 48 k-points) on 16 vCPUs (AMD EPYC).", "r²SCAN single point with band energies (24 atoms, 81 k-points, bands at 12 k-points): 13 s on 4 vCPUs (AMD EPYC).", "PBE0 single point with band energies (24 atoms, 49 k-points, bands at 2 k-points): 53 s on 16 vCPUs (AMD EPYC).", "Together these used 2.9 vCPU-hours."]}}